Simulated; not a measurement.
{"material": "amorphous Al₄₇Hf₃₇Si₁₆ oxide", "family": "amorphous high-κ oxides", "design": {"base": "Al", "second": "Hf", "second_percent": 37, "third": "Si", "third_percent": 16, "fourth": null, "fourth_percent": 0, "nitrogen": 0}, "nominal_atomic_percent": {"Al": 17.0, "Hf": 13.38, "O": 63.83, "Si": 5.79}, "method": "One cell of this glass, which learned potentials quenched from the melt and DFT then relaxed. One cell's values scatter about the glass's. Springs kept the hot anions from pairing. So fast a quench leaves more disorder than a real glass has, and the composition may really crystallise or unmix. VASP then calculated the cells in r²SCAN+rVV10 at one k-point, without spin. A cell counts as relaxed if no force is over 0.15 eV/Å. A learned potential proposes how the ions follow a strain or a field, and directions in which it slides are pinned. That can leave one cell's modulus a fifth too high. The moduli are Voigt's averages, an upper bound. Neighbours are counted within 1.32 times the cation's usual distance to its three nearest anions, and their means are over the cations. The mean bond length averages each kind of bond's median. The formation energy is from the elements' crystals and molecules, whose runs had their own cutoff and k-meshes, with no correction. The electrons' responses are plain r²SCAN's. The spectrum is of independent electrons on a finer mesh, with the empty bands raised by HSE06's shift. Tauc's line is fitted where α is 30,000 to 200,000 per cm, and no gap is given where it ends well below the cells' lowest transitions. The index is at 633 nm, from ε∞ in a finite field, with that spectrum's dispersion.", "check_against_measurements": {"summary": "Against measurements on dense films and bulk glasses of oxides and oxynitrides, this method's mean error, and its root-mean-square error in a change, were: density 1% low and 5% (45 cases); Young's modulus 18% low and 21% (29 cases); index 1% high and 3% (34 cases); dielectric constant κ 3% low and 37% (76 cases); Tauc gap 13% low and 23% (31 cases, and 1 with no value). Over amorphous materials of all sorts, they were 1% high and 2% for 50 bond lengths, and 1% high and 13% for 53 coordination numbers. No formation energy or thermal conductivity was compared.", "properties": {"density": {"bar": "met", "least_change_taken_as_resolved": "12%"}, "Young's modulus": {"bar": "missed, with an error in a change of 21% (23% among films), against a bar of 11% and 64% for predicting no change", "least_change_taken_as_resolved": "26%"}, "refractive index": {"bar": "missed, with an error in a change of 4.1% among films, against a bar of 3.5% and 19% for predicting no change", "least_change_taken_as_resolved": "7%"}, "dielectric constant κ": {"bar": "missed, with an error in a change of 37% (45% among films), against a bar of 15% and 90% for predicting no change", "least_change_taken_as_resolved": "57%"}, "Tauc gap": {"bar": "missed, with an error in a change of 23%, against a bar of 9% and 39% for predicting no change", "least_change_taken_as_resolved": "26%"}, "mean bond length": {"bar": "missed, with an error in a change of 2.7% among films, against a bar of 2% and 22% for predicting no change", "least_change_taken_as_resolved": "4%"}, "mean coordination number": {"bar": "missed, with an error in a change of 13% (15% among films), against a bar of 10% and 69% for predicting no change", "least_change_taken_as_resolved": "17%"}}}, "atoms_in_the_cell": {"Al": 16, "Hf": 13, "O": 62, "Si": 6}, "density_g_per_cm3": 5.471, "youngs_modulus_gpa": 104.007, "mean_coordination": 5.057, "mean_bond_length_angstrom": 1.912, "formation_energy_ev_per_atom": -3.329, "bulk_modulus_gpa": 81.102, "shear_modulus_gpa": 40.43, "failures": [], "structure_from_the_learned_potential": {"cubic_cell_side_angstrom": 10.609, "positions_angstrom": {"Al": [[5.908, 7.134, 7.287], [8.195, 5.354, 1.039], [0.968, 2.529, 3.896], [0.32, 5.22, 7.887], [0.618, 3.985, 1.163], [10.189, 10.464, 9.838], [5.677, 8.395, 4.485], [7.892, 8.356, 2.266], [9.42, 3.176, 6.055], [2.377, 5.085, 2.713], [6.788, 9.347, 8.477], [2.589, 6.548, 7.302], [8.241, 5.449, 5.788], [9.062, 8.09, 4.684], [0.444, 5.543, 4.872], [4.028, 2.744, 1.451]], "Hf": [[9.18, 2.587, 9.391], [1.614, 2.06, 9.352], [3.626, 2.033, 6.417], [6.925, 0.726, 0.748], [3.4, 5.153, 10.243], [8.912, 0.754, 3.616], [6.722, 1.508, 7.596], [5.469, 5.99, 2.183], [4.607, 5.094, 5.367], [5.026, 8.679, 0.209], [3.889, 9.446, 7.629], [0.011, 7.009, 1.718], [9.798, 10.362, 6.69]], "O": [[3.676, 1.409, 2.467], [7.375, 8.032, 4.008], [0.973, 8.28, 0.492], [2.166, 5.641, 8.776], [6.861, 2.187, 9.529], [4.19, 6.776, 0.552], [5.002, 6.776, 4.011], [7.592, 2.225, 3.012], [3.526, 10.513, 5.923], [4.979, 9.709, 3.595], [7.929, 10.208, 2.151], [8.44, 2.612, 7.525], [0.143, 2.699, 0.137], [1.238, 0.135, 10.512], [1.722, 5.417, 0.948], [8.028, 3.838, 5.005], [9.497, 1.49, 5.547], [9.884, 5.035, 1.473], [7.86, 10.454, 7.512], [10.04, 6.505, 8.727], [8.614, 7.117, 1.098], [9.57, 8.196, 6.535], [10.521, 0.985, 8.468], [1.562, 3.487, 2.566], [8.111, 3.997, 10.381], [8.903, 9.858, 4.911], [8.886, 0.849, 10.49], [2.12, 1.705, 4.98], [1.034, 6.205, 3.31], [5.778, 2.707, 0.969], [6.193, 7.848, 1.683], [3.214, 9.292, 1.455], [0.003, 1.355, 3.047], [5.575, 2.077, 6.16], [5.481, 0.06, 8.249], [2.454, 10.091, 3.535], [5.31, 8.148, 8.742], [2.945, 1.277, 8.12], [7.623, 7.721, 8.134], [9.716, 8.284, 2.984], [5.062, 4.2, 9.43], [2.992, 5.037, 4.324], [7.431, 4.995, 2.685], [3.524, 3.91, 6.593], [3.962, 4.548, 1.82], [5.603, 3.963, 3.964], [2.432, 8.247, 7.315], [5.54, 8.595, 6.275], [2.91, 3.014, 0.008], [5.185, 10.515, 1.205], [6.646, 5.889, 6.25], [9.439, 4.794, 6.887], [1.199, 5.877, 6.431], [9.396, 6.313, 4.781], [4.303, 6.337, 6.993], [0.923, 10.101, 5.793], [0.464, 3.504, 8.423], [6.431, 5.298, 0.505], [3.239, 9.291, 9.668], [0.161, 3.754, 4.897], [6.871, 9.633, 10.227], [9.784, 9.134, 8.82]], "Si": [[2.185, 0.006, 4.991], [9.283, 7.752, 8.1], [6.344, 3.744, 10.344], [3.877, 10.386, 2.615], [2.117, 9.377, 0.239], [7.153, 3.67, 3.624]]}}, "structure_relaxed_by_dft": {"cubic_cell_side_angstrom": 10.59, "positions_angstrom": {"Al": [[5.886, 7.112, 7.291], [8.179, 5.351, 1.027], [0.963, 2.522, 3.883], [0.316, 5.2, 7.879], [0.614, 3.976, 1.164], [10.184, 10.438, 9.832], [5.674, 8.374, 4.49], [7.883, 8.34, 2.27], [9.406, 3.166, 6.04], [2.374, 5.093, 2.707], [6.766, 9.333, 8.452], [2.565, 6.536, 7.297], [8.221, 5.44, 5.782], [9.048, 8.075, 4.683], [0.449, 5.538, 4.859], [4.024, 2.754, 1.46]], "Hf": [[9.179, 2.582, 9.363], [1.624, 2.047, 9.334], [3.621, 2.01, 6.386], [6.917, 0.738, 0.755], [3.396, 5.145, 10.223], [8.904, 0.741, 3.606], [6.706, 1.508, 7.585], [5.464, 5.987, 2.194], [4.593, 5.071, 5.378], [5.022, 8.664, 0.214], [3.867, 9.444, 7.618], [0.008, 6.992, 1.703], [9.781, 10.347, 6.687]], "O": [[3.678, 1.418, 2.477], [7.363, 8.001, 4.008], [0.953, 8.293, 0.481], [2.139, 5.614, 8.763], [6.85, 2.183, 9.513], [4.185, 6.766, 0.556], [4.99, 6.763, 4.022], [7.582, 2.212, 3.0], [3.524, 10.486, 5.892], [4.987, 9.694, 3.602], [7.922, 10.181, 2.14], [8.437, 2.583, 7.496], [0.151, 2.7, 0.127], [1.256, 0.161, 10.499], [1.711, 5.415, 0.941], [8.014, 3.832, 4.994], [9.502, 1.486, 5.521], [9.86, 5.02, 1.473], [7.845, 10.436, 7.5], [10.017, 6.481, 8.73], [8.599, 7.112, 1.087], [9.548, 8.179, 6.529], [10.512, 0.972, 8.459], [1.566, 3.491, 2.562], [8.101, 3.998, 10.348], [8.868, 9.84, 4.914], [8.873, 0.845, 10.465], [2.108, 1.691, 4.959], [1.026, 6.205, 3.299], [5.77, 2.707, 0.968], [6.192, 7.835, 1.685], [3.224, 9.266, 1.451], [0.012, 1.346, 3.022], [5.574, 2.116, 6.145], [5.463, 0.066, 8.219], [2.456, 10.059, 3.51], [5.295, 8.134, 8.735], [2.94, 1.235, 8.091], [7.603, 7.705, 8.127], [9.705, 8.269, 2.983], [5.06, 4.207, 9.396], [2.983, 5.055, 4.318], [7.426, 4.988, 2.677], [3.467, 3.886, 6.573], [3.953, 4.553, 1.812], [5.585, 3.961, 3.943], [2.413, 8.235, 7.317], [5.531, 8.573, 6.278], [2.92, 3.012, 0.005], [5.177, 10.505, 1.221], [6.623, 5.867, 6.251], [9.41, 4.78, 6.886], [1.182, 5.873, 6.424], [9.382, 6.299, 4.779], [4.282, 6.316, 6.998], [0.919, 10.063, 5.773], [0.456, 3.478, 8.389], [6.414, 5.291, 0.509], [3.238, 9.284, 9.653], [0.164, 3.75, 4.886], [6.842, 9.638, 10.2], [9.773, 9.117, 8.806]], "Si": [[2.177, 10.582, 4.966], [9.264, 7.733, 8.096], [6.339, 3.743, 10.319], [3.896, 10.374, 2.607], [2.119, 9.371, 0.241], [7.141, 3.661, 3.614]]}}, "run_times": ["melt and quench on the learned potential PET-MAD-S 1.6 (with VASP's single points, to correct its pressure), 6 runs (97 to 102 atoms): 4,329 to 8,425 s each on 4 vCPUs (AMD EPYC, Intel Xeon).", "r²SCAN+rVV10 relaxation in VASP, 6 runs (97 to 102 atoms): 252 to 567 s each on 16 vCPUs (AMD EPYC, Intel Xeon).", "r²SCAN response to a field in VASP, 4 runs (97 to 102 atoms): 633 to 1,356 s each on 16 vCPUs (AMD EPYC, Intel Xeon).", "r²SCAN+rVV10 force constants in VASP, 4 runs (97 to 102 atoms): 456 to 920 s each on 16 vCPUs (AMD EPYC, Intel Xeon).", "r²SCAN+rVV10 elastic constants in VASP, 6 runs (97 to 102 atoms): 637 to 1,121 s each on 16 vCPUs (AMD EPYC, Intel Xeon).", "HSE06 levels in VASP, 4 runs (97 to 102 atoms): 117 to 218 s each on 16 vCPUs (AMD EPYC, Intel Xeon).", "r²SCAN optical spectrum in VASP, 4 runs (97 to 102 atoms): 347 to 985 s each on 16 vCPUs (AMD EPYC, Intel Xeon)."]}